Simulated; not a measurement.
{"formula": "Ca2Ir3Al9", "space_group": "Cmcm", "property": "plasma frequency and Fermi velocity", "method": {"name": "r²SCAN", "program": "The DFT code and BoltzTraP2 26.3.1", "known_error": "In our tests on 28 metals, its plasma frequencies missed the measured ones by 13% in the median and were mostly too high, most of all in the magnets Fe and FeSn, at 1.7 and 2.6 times the measured."}, "notes": ["BoltzTraP2 interpolated the bands from 558 irreducible k-points. The sums over the Fermi surface are at 300 K, without spin–orbit coupling. The plasma frequency is Drude's, unscreened. All electrons are taken to have one mean free path λ, which isn't calculated. Correlations that make electrons heavier are left out."], "values": {"plasma_frequency_eV": 3.35, "rms_fermi_velocity_1e5_m_per_s": 4.76, "resistivity_times_mean_free_path_1e-16_ohm_m2": 22.3, "lowest_plasma_frequency_eV": 2.44, "highest_plasma_frequency_eV": 3.74, "resistivity_times_mean_free_path_along_best_axis_1e-16_ohm_m2": 18.7, "resistivity_times_mean_free_path_along_worst_axis_1e-16_ohm_m2": 35.1}, "structure": {"cell": {"a": 12.945, "b": 7.586, "c": 9.606}, "sites": [["Ca", "8g", 0.161, 0.167, 0.25], ["Ir", "4a", 0, 0, 0], ["Ir", "8e", 0.3285, 0, 0], ["Al", "4c", 0, 0.8692, 0.25], ["Al", "8f", 0, 0.3345, 0.0438], ["Al", "8g", 0.1056, 0.5588, 0.25], ["Al", "16h", 0.1665, 0.1687, 0.5697]], "relaxed_in": "r²SCAN", "starting_structure": "a measured one from the Crystallography Open Database"}, "ground_state": {"method": "r²SCAN", "program": "dft", "energy_above_hull_meV_per_atom": 0, "magnetic_order": "none"}, "notes_on_the_results": {"notes": ["The plasma frequency is 3.74 eV along b, 3.71 along a and 2.44 along c, with a root mean square of 3.35. On their own k-mesh, these sums have 0.32 states per eV and atom at the Fermi level.", "The resistivity times λ is 18.7 × 10⁻¹⁶ Ω m² along a, 19.0 along b and 35.1 along c, with a harmonic mean of 22.3."]}, "run_times": {"this_property": ["r²SCAN single point with band energies, 7 runs (28 atoms, 96 k-points): from 20 s (bands at 37 k-points) to 56 s (bands at 558 k-points) on 16 vCPUs (AMD EPYC), summing to 4.7 min.", "BoltzTraP2, band interpolation and Boltzmann transport, 4 runs (28 atoms, 9 bands): from 4 s (37 irreducible k-points) to 6 s (558 irreducible k-points) on 4 vCPUs (AMD EPYC), summing to 18 s.", "Together these used 77 vCPU-minutes."]}}